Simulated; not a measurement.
{"formula": "Ca2HfRuO6", "space_group": "P2_1/c", "property": "electric field gradients and quadrupole couplings", "method": {"name": "r²SCAN", "program": "dft", "known_error": "In our tests on 74 crystals, none a known magnet or with a U, 83 quadrupole couplings lay typically 10% from the measured ones, but small ones can be far off, and in four salts with nearly degenerate d orbitals Fe's Mössbauer splittings were mostly 1.6 to 3 times too large."}, "notes": ["The gradients are for atoms at rest. Vzz is the tensor's principal value of largest size. A coupling is the size of eQVzz/h, for the isotope's tabulated quadrupole moment Q (Stone, IAEA, INDC(NDS)-0833, 2021). A site's number counts its element's sites in the structure's order.", "Spin–orbit coupling is left out, which can move the gradients at and beside Hf. In our tests it moved some heavy elements' by next to nothing, and Bi's in Bi₂Se₃ by over half.", "The gradients are those of the magnetic state, whose order, uneven filling of the orbitals or slight distortion can give a site a gradient or an asymmetry that the structure's symmetry forbids. Where it makes a site's atoms differ, the largest is given. An NQR line leaves out the hyperfine field of that order, which would split it.", "The remaining notes are on the crystal's structure and ground state.", "Without a U, r²SCAN can turn an insulating oxide or halide with moments into a metal.", "The magnetic orders were compared without spin–orbit coupling, which is strong on Ru, and can change which is lowest.", "r²SCAN can give a metal moments that are too large, or that the real one lacks, and can choose the wrong order."], "caution": "Some of these results are doubtful; see the notes after them.", "structure": {"cell": {"a": 5.472, "b": 5.635, "c": 9.457, "beta": 124.37}, "sites": [["Ca", "4e", 0.2677, 0.0548, 0.7526], ["Hf", "2a", 0, 0, 0], ["Ru", "2d", 0.5, 0, 0.5], ["O", "4e", 0.1596, 0.028, 0.2561], ["O", "4e", 0.2546, 0.6994, 0.0482], ["O", "4e", 0.3518, 0.2058, 0.0501]], "relaxed_in": "r²SCAN", "starting_structure": "a calculated one from the Alexandria database"}, "values": {"sites": {"Ca": {"Vzz_1e21_V_per_m2": -2.11, "asymmetry": 0.06, "isotope": "43Ca", "quadrupole_coupling_size_MHz": 2.08, "highest_NQR_line_MHz": 0.446}, "Hf": {"Vzz_1e21_V_per_m2": -4.88, "asymmetry": 0.87, "isotope": "177Hf", "quadrupole_coupling_size_MHz": 398, "highest_NQR_line_MHz": 78.2}, "Ru": {"Vzz_1e21_V_per_m2": 17.6, "asymmetry": 0.31, "isotope": "101Ru", "quadrupole_coupling_size_MHz": 195, "highest_NQR_line_MHz": 57.5}, "O1": {"Vzz_1e21_V_per_m2": 5.97, "asymmetry": 0.25, "Vzz_axis": "towards a neighbouring Ru", "isotope": "17O", "quadrupole_coupling_size_MHz": 3.7, "highest_NQR_line_MHz": 1.09}, "O2": {"Vzz_1e21_V_per_m2": 5.67, "asymmetry": 0.41, "Vzz_axis": "towards a neighbouring Ru", "isotope": "17O", "quadrupole_coupling_size_MHz": 3.51, "highest_NQR_line_MHz": 1.02}, "O3": {"Vzz_1e21_V_per_m2": 5.91, "asymmetry": 0.19, "Vzz_axis": "towards a neighbouring Ru", "isotope": "17O", "quadrupole_coupling_size_MHz": 3.66, "highest_NQR_line_MHz": 1.09}}}, "ground_state": {"method": "r²SCAN", "program": "dft", "energy_above_hull_meV_per_atom": 25, "magnetic_order": "ferromagnetic"}, "notes_on_the_results": {"notes": ["By Löwdin's projections, O1's p orbital along the axis of Vzz holds 1.57 electrons, and the two across it 1.71 each on average; O2's p orbital along the axis of Vzz holds 1.57 electrons, and the two across it 1.71 each on average; O3's p orbital along the axis of Vzz holds 1.57 electrons, and the two across it 1.72 each on average. These counts move charge from anions to cations, so they compare only between sites with like neighbours, and to about 0.03 electron. In our tests an imbalance of under 0.2 electron followed the gradient poorly.", "At Ca, Hf and Ru, a coarser mesh of k-points may change the gradient by up to a quarter, or by 0.04 × 10²¹ V/m² where it is small.", "Where the asymmetry is near 1, Vzz's sign and axis say little.", "The remaining notes are on the crystal's structure and ground state.", "The gap depends on the magnetic order: on the k-points of the final runs in r²SCAN, an order with opposed spins at +8.0 meV per Ru has a gap of about 0.3 eV, where the given order has none."]}, "run_times": {"this_property": ["r²SCAN single point with electric field gradients, 2 runs (20 atoms, spin-polarised): 68 s (378 k-points) and 2.2 min (768 k-points) on 16 vCPUs (AMD EPYC).", "r²SCAN single point (20 atoms, 448 k-points, spin-polarised): 1.8 min on 16 vCPUs (AMD EPYC).", "Together these used 82 vCPU-minutes."]}}